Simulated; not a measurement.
{"formula": "ZnInGaO4", "space_group": "R3m", "property": "a dopant's or impurity's charge states, levels and formation energy", "of": {"defect": "Pb on In's site"}, "series": ["Guests on In's site in ZnInGaO4 (R3m)", "Pb on In's site in different crystals"], "results": {"r²SCAN": {"method": {"name": "r²SCAN supercell at one k-point, searched from several starting structures in PBEsol, corrected for its size, and set against HSE06's band edges, with the energies of the states that are stable or nearly so from a larger supercell of 175 atoms", "program": "VASP 6.6.1 for the supercells and the alignment of the band edges, and our DFT code for the host's permittivities, gap in HSE06 and competing phases, with our own scripts for the search, the relaxations and the size correction", "known_error": "As it's run here, 16 levels of single donors were 0.12 eV from measured ones on average, or 39% of their mean depth. It gave no value for 4 more, which may be the harder ones. The tests of the method as it's run here weren't blind: the calculation, and our rules for which values count, were refined after results on those cases had been seen, though nothing was fitted to them. With earlier builds and no larger supercell, a blind test missed our pass mark on 20 donors, whose depths were 0.15 eV from measured ones on average (75% of the mean depth). Formation energies were checked only for 8 interstitial 3d metals in Si, and were 0.43 eV (16%) from measured ones on average, and mostly too low.", "formation_energies": "They are VASP's, all lowered by 0.05 eV, which is our DFT code's difference from it on single points at a charge of +1, each with its own elements. That is because VASP's PAW files here are lighter."}, "values": {"host_band_gap_in_HSE06_eV": 3.03, "stable_charges": null, "transition_levels": [{"charges": "+1/0", "above_valence_band_eV": null, "below_conduction_band_eV": null}, {"charges": "0/-1", "above_valence_band_eV": null, "below_conduction_band_eV": null}], "formation_energy_with_fermi_level_at_valence_band_top_eV": {"+1": -1.43, "0": null, "-1": 3.8}, "formation_energy_with_fermi_level_in_mid_gap_eV": null, "growth_for_these_energies": {"favours_the_defect": "most", "chemical_potentials_from_elements_at_0_K_eV": {"Pb": -1.39, "In": -2.98}, "in_equilibrium_with": ["the phases into which the crystal would decompose, in its place", "O₂ gas at 1000 K and 1 bar", "solid PbO from the Materials Project", "solid In₂O₃ from the Materials Project"]}, "unpaired_electrons": {"+1": 0, "0": 1, "-1": 0}}, "bader_charges": {"method": "Bader's partition of r²SCAN's density in our DFT code, on VASP's structures and spins, in units of e. They are usually much smaller than formal charges.", "by_the_cell's_charge": {"+1": {"guest": 2.14, "atom_that_it_replaces": 1.96, "nearest_neighbours": [{"element": "O", "count": 6, "mean_charge": -1.24, "in_the_perfect_crystal": -1.31}]}, "−1": {"guest": 1.38, "atom_that_it_replaces": 1.96, "nearest_neighbours": [{"element": "O", "count": 6, "mean_charge": -1.31, "in_the_perfect_crystal": -1.31}]}}}, "second_code": {"method": "Our DFT code repeated the stable states in r²SCAN as single points on VASP's structures and spins, with its own PAW files and its own energies of the elements. It then searched each for a lower electronic state, with the spin free and the atoms held. The structures, the band edges, any change in a larger supercell and any hydrogen-like estimate are taken from the first calculation, so those aren't checked. For a localised carrier only the closed shell at its structure was repeated, since its energy is taken from that.", "search_by_charge": {"+1": "It found no state more than 0.05 eV lower.", "−1": "It found no state more than 0.05 eV lower."}}}, "HSE06": {"method": {"name": "HSE06 supercell at one k-point, with the atoms relaxed from where r²SCAN left them after a search in PBEsol, and corrected for its size, with r²SCAN's changes of energy in a larger supercell of 175 atoms", "program": "Our DFT code, after the semilocal runs in VASP 6.6.1, with our own scripts for the search, the relaxations and the size correction", "known_error": "As it's run here, 19 levels of single donors were 0.10 eV from measured ones on average, or 32% of their mean depth. It gave no value for 1 more, which may be the harder ones. The tests of the method as it's run here weren't blind: the calculation, and our rules for which values count, were refined after results on those cases had been seen, though nothing was fitted to them. With an earlier build of VASP, no larger supercell and the atoms held, a blind test missed our pass mark on 20 donors, whose depths were 0.13 eV from measured ones on average (59% of the mean depth)."}, "values": {"host_band_gap_eV": 3.06, "stable_charges": [1, -1], "further_charges_may_be_stable": true, "transition_levels": [{"charges": "+1/-1", "above_valence_band_eV": 2.69, "below_conduction_band_eV": 0.36}]}}, "DD-RSH-CAM": {"method": {"name": "DD-RSH-CAM supercell at one k-point, with the atoms relaxed from where r²SCAN left them after a search in PBEsol, and corrected for its size, with r²SCAN's changes of energy in a larger supercell of 175 atoms", "program": "Our DFT code, after the semilocal runs in VASP 6.6.1, with our own scripts for the search, the relaxations and the size correction", "known_error": "As it's run here, 20 levels of single donors were 0.15 eV from measured ones on average, or 50% of their mean depth, and mostly too deep. The tests of the method as it's run here weren't blind: the calculation, and our rules for which values count, were refined after results on those cases had been seen, though nothing was fitted to them. With an earlier build of VASP, no larger supercell and the atoms held, a blind test missed our pass mark on 17 donors, whose depths were 0.19 eV from measured ones on average (79% of the mean depth)."}, "values": {"host_band_gap_eV": 4.49, "stable_charges": [1, -1], "transition_levels": [{"charges": "+1/-1", "above_valence_band_eV": 3.84, "below_conduction_band_eV": 0.64}]}}}, "agreement": "The functionals HSE06 and DD-RSH-CAM agree that this defect can turn positive (a donor level) or negative (an acceptor level), and that it is stable at a charge of +1 and −1. A level counts here however deep it is, and needn't dope the crystal. Further charges may be stable in HSE06. The defect has no settled list of charges in r²SCAN. The one level that can be compared is (+1/−1): HSE06 and DD-RSH-CAM put it 88% and 86% of the way up their gaps, and differ by 2% of the gap. Levels that aren't settled in r²SCAN are left out of this comparison, and may differ more. These results aren't independent: the hybrids start from r²SCAN's structures and spins, or from each other's, and try no other charge, and r²SCAN takes HSE06's band edges.", "formation_energy_from_the_elements_in_mid_gap": {"about": "The guest comes from its element at 0 K, and any atom that it replaces returns to its own, so no compound limits their chemical potentials. The Fermi level is in the middle of HSE06's gap, and each method has its own lowest charge there. The elements have r²SCAN's structures and magnetic orders in each method, but for weak moments and moves worth under 0.05 eV, and any change that r²SCAN found in a larger supercell is added in each. Unless it's noted otherwise, the r²SCAN and rev-vdW-DF2 values are VASP's, shifted by our DFT code's difference from it on single points in r²SCAN. The HSE06 value comes from the same code and supercells as its levels, with no dispersion forces. The rev-vdW-DF2 value comes from single points in VASP on r²SCAN's structures and spins, at each charge within 0.5 eV of the lowest in r²SCAN. HSE06's and rev-vdW-DF2's formation energies haven't been checked against measurements.", "r²SCAN": {"no_value": "It isn't settled in this method."}, "HSE06": {"program": "our DFT code", "charge": 1, "energy_eV": 1.68, "by_charge_with_fermi_level_at_valence_band_top_eV": {"+1": 0.15, "−1": 5.54}}, "rev-vdW-DF2": {"no_value": "It isn't settled in this method."}}, "explaining_quantities": {"about": "These are for the first supercell, and the charges that came out stable, except those whose energy is only an estimate. Each functional relaxes from the last one's structure, and stops once it's predicted to gain under 8 meV more (16 in r²SCAN, after its first step), so distances may be a few hundredths of an Å off its own minimum, or still the last one's. One k-point can split bonds that should be equal, by as much as 6% for a soft centre in a narrow gap, and so a splitting of that size doesn't show a real distortion. A guest's move off its site may be false too. Orbitals are Kohn–Sham ones at the supercell's one k-point, which misses the band edges, and count from that functional's own valence-band top with no correction for the cell's charge, so they aren't transition levels. The nearest atoms needn't all be bonded.", "host_band_edges_on_r²SCAN's_structure_with_the_mean_potentials_aligned": {"r²SCAN": {"valence_band_top_eV": 0.0, "conduction_band_bottom_eV": 1.76}, "HSE06": {"valence_band_top_eV": -0.96, "conduction_band_bottom_eV": 2.07}}, "host_static_permittivity_in_r²SCAN_principal_values": [9.4, 9.4, 13.0], "r²SCAN": {"moments_and_shares": "within VASP's atomic spheres", "nearest_atoms_of_the_replaced_atom_Å": {"O": [2.18, 2.19, 2.19, 2.19, 2.19, 2.19]}, "by_charge": {"+1": {"is_settled": false, "nearest_atoms_Å": {"O": [2.19, 2.19, 2.19, 2.19, 2.19, 2.19]}, "guest_off_its_site_Å": 0.01, "largest_move_of_a_host_atom_Å": 0.05, "the_cell's_moment_μB": 0, "highest_filled_orbital": {"eV": -0.12, "percent_on_the_guest": 0}, "lowest_empty_orbital": {"eV": 2.19, "percent_on_the_guest": 22}}, "0": {"is_settled": false, "nearest_atoms_Å": {"O": [2.3, 2.3, 2.31, 2.32, 2.33, 2.33]}, "guest_off_its_site_Å": 0.1, "largest_move_of_a_host_atom_Å": 0.17, "percent_of_the_trapped_carrier_on_the_guest": 29}, "-1": {"is_settled": false, "nearest_atoms_Å": {"O": [2.43, 2.43, 2.43, 2.46, 2.47, 2.47]}, "guest_off_its_site_Å": 0.22, "largest_move_of_a_host_atom_Å": 0.35, "the_cell's_moment_μB": 0, "highest_filled_orbital": {"eV": 1.2, "percent_on_the_guest": 25}, "lowest_empty_orbital": {"eV": 3.03, "percent_on_the_guest": 4}}}}, "HSE06": {"moments_and_shares": "Hirshfeld's and Voronoi's, in our DFT code", "nearest_atoms_of_the_replaced_atom_Å": {"O": [2.18, 2.18, 2.18, 2.18, 2.19, 2.19]}, "by_charge": {"+1": {"nearest_atoms_Å": {"O": [2.17, 2.17, 2.17, 2.17, 2.17, 2.18]}, "guest_off_its_site_Å": 0.01, "largest_move_of_a_host_atom_Å": 0.05, "the_cell's_moment_μB": 0, "highest_filled_orbital": {"eV": -0.14, "percent_on_the_guest": 0}, "lowest_empty_orbital": {"eV": 3.61, "percent_on_the_guest": 13}}, "-1": {"nearest_atoms_Å": {"O": [2.41, 2.41, 2.41, 2.44, 2.46, 2.46]}, "guest_off_its_site_Å": 0.22, "largest_move_of_a_host_atom_Å": 0.33, "the_cell's_moment_μB": 0, "highest_filled_orbital": {"eV": 1.83, "percent_on_the_guest": 25}, "lowest_empty_orbital": {"eV": 4.35, "percent_on_the_guest": 2}}}}, "DD-RSH-CAM": {"moments_and_shares": "Hirshfeld's and Voronoi's, in our DFT code", "nearest_atoms_of_the_replaced_atom_Å": {"O": [2.18, 2.18, 2.18, 2.18, 2.19, 2.19]}, "by_charge": {"+1": {"nearest_atoms_Å": {"O": [2.16, 2.16, 2.16, 2.16, 2.16, 2.16]}, "guest_off_its_site_Å": 0.0, "largest_move_of_a_host_atom_Å": 0.04, "the_cell's_moment_μB": 0, "highest_filled_orbital": {"eV": -0.12, "percent_on_the_guest": 0}, "lowest_empty_orbital": {"eV": 5.16, "percent_on_the_guest": 11}}, "-1": {"nearest_atoms_Å": {"O": [2.41, 2.41, 2.41, 2.43, 2.45, 2.45]}, "guest_off_its_site_Å": 0.19, "largest_move_of_a_host_atom_Å": 0.32, "the_cell's_moment_μB": 0, "highest_filled_orbital": {"eV": 2.39, "percent_on_the_guest": 28}, "lowest_empty_orbital": {"eV": 5.85, "percent_on_the_guest": 2}}}}}, "structure": {"host": {"relaxed_in": "r²SCAN", "relaxed_by": "our DFT code", "cell": {"a": 3.311, "c": 25.765}, "sites": [["Zn", "3a", 0, 0, 0], ["In", "3a", 0, 0, 0.2157], ["Ga", "3a", 0, 0, 0.4317], ["O", "3a", 0, 0, 0.0977], ["O", "3a", 0, 0, 0.3553], ["O", "3a", 0, 0, 0.5074], ["O", "3a", 0, 0, 0.9235]], "starting_structure": "a calculated one from the Materials Project"}, "defect_in_r²SCAN": {"supercell_vectors_Å": [[-4.966, -8.601, 0.0], [4.966, -8.601, 0.0], [-1.655, -4.779, 8.588]], "the_16_nearest_atoms_from_the_guest_by_charge_Å": {"+1, not settled": [["O", 0.0, 1.91, -1.08], ["O", 1.66, 0.96, 1.07], ["O", 0.0, -1.92, 1.07], ["O", -1.65, -0.96, -1.07], ["O", -1.66, 0.95, 1.07], ["O", 1.66, -0.96, -1.07], ["O", 0.0, 0.0, -3.03], ["In", 1.67, 2.89, -0.02], ["In", -1.67, 2.89, -0.01], ["In", 3.34, 0.0, -0.01], ["In", -3.34, 0.0, -0.02], ["In", 1.67, -2.9, -0.01], ["In", -1.67, -2.9, -0.01], ["O", 0.01, -0.01, 3.58], ["Ga", 0.0, 1.91, -3.06], ["Ga", -1.66, -0.96, -3.06]], "0, not settled": [["O", -1.79, 1.03, 1.02], ["O", 1.79, 1.04, 1.02], ["O", 0.0, -2.07, 1.02], ["O", 1.73, -1.0, -1.18], ["O", 0.0, 2.0, -1.18], ["O", -1.73, -1.01, -1.18], ["O", 0.01, -0.01, -3.08], ["In", -1.67, 2.89, -0.1], ["In", 1.67, 2.89, -0.1], ["In", -3.34, 0.0, -0.1], ["In", 3.34, 0.0, -0.1], ["In", 1.67, -2.89, -0.1], ["In", -1.67, -2.89, -0.1], ["O", 0.0, 0.0, 3.47], ["Zn", 1.67, 0.96, 2.98], ["Zn", 0.0, -1.94, 2.98]], "-1, not settled": [["O", -1.94, 1.12, 0.94], ["O", 1.94, 1.12, 0.95], ["O", 0.0, -2.24, 0.95], ["O", 1.79, -1.04, -1.32], ["O", -1.8, -1.05, -1.32], ["O", 0.01, 2.08, -1.32], ["O", 0.01, -0.01, -3.2], ["In", 3.33, 0.0, -0.22], ["In", 1.66, -2.89, -0.22], ["In", -3.33, 0.0, -0.23], ["In", -1.67, 2.88, -0.23], ["In", 1.67, 2.89, -0.22], ["In", -1.66, -2.89, -0.22], ["O", -0.01, 0.0, 3.34], ["Zn", -1.69, 0.98, 2.85], ["Zn", 1.69, 0.97, 2.86]]}}}, "notes": {"on all the methods": ["Charges from +1 to −1 were calculated, in a supercell of 63 atoms whose images lie 9.9 Å apart. There, at one mean-value k-point, away from Γ, VASP relaxed 25 defect structures with PBEsol, and then, with r²SCAN, the best at each charge that the defect held. A relaxation stops, often at its first step in the second functional, once it is predicted to gain under 4 meV more in the first or 8 meV in the second (16 after its first step), and that gain is counted. One that runs out of steps may have up to 50 meV left. The size correction (after Kumagai and Oba) uses a static permittivity of 9.4 to 13.0 by axis. Of the structures in PBEsol, 12 began from random distortions, at charges of +1, 0 and −1. Where PBEsol left other forms near the best there, the lowest few were relaxed in r²SCAN too. That stage found no clearly lower state that is counted.", "Spin–orbit coupling is left out, and could move a level in the 6p shell of Pb by half an eV or more, though hardly one in its 6s shell.", "Only the nearest neighbours are listed, so longer bonds may be left out.", "Every value leaves out spin–orbit coupling, which in r²SCAN narrows the host's gap by 0.02 eV (1%).", "The host was relaxed with its symmetry kept. On a coarser k-mesh that both codes took, VASP's gap with the supercell's PAW files differs from our DFT code's in HSE06 by −0.051 eV (−1.7%), and in DD-RSH-CAM by −0.065 eV (−1.5%). The conduction-band bottom is set by our DFT code's gap, so depths below it from VASP's cells would change by as much against VASP's own.", "DD-RSH-CAM's share of exact exchange comes from the electronic permittivity in r²SCAN, and wasn't made self-consistent. Fitted to the screening in the random-phase approximation on r²SCAN's bands, its inverse range is 1.45 Å⁻¹.", "The search can still miss a lower structure. In 91 settled defects of a random sample, twelve further random starting structures at each charge that they held lowered the least energy at some Fermi level by over 0.1 eV in 11, in r²SCAN's first supercell. The median of those falls was 0.4 eV (17% of the gap), and the largest 1.9 eV. Counting unstable charges too, 27 of 424 states fell by over 0.1 eV. This record's values include no such further random structures.", "To scale any error here, 0.1 eV is 3.3% of this crystal's gap in HSE06. The tests and other runs of ours that the methods' notes cite mostly used earlier builds of the programs."], "on r²SCAN": ["Aligned by the mean electrostatic potential, HSE06's valence-band top lies 0.96 eV below r²SCAN's, and its conduction-band bottom 0.32 eV above r²SCAN's, whose gap is 1.76 eV with the supercell's settings. Unless it is said below, a deep level stays put while those edges move, so its depth changes by that edge's shift.", "With r²SCAN, VASP also relaxed the states that are stable or nearly so in a larger supercell, of 175 atoms whose images lie 12.8 Å apart, and corrected them likewise. That changed their energies by 0.00 eV at +1, −0.02 eV at 0 with the electron trapped and −0.11 eV at −1. The results include those changes, while the structures and the relaxation that follows a capture are the first cell's. Any other charge takes the change of the nearest one that was repeated without a trapped carrier. Counting from the valence-band top, the first cell alone gave (+1/0) at 2.30 eV. Not all of that is settled.", "The charges' crossing (+1/−1) lies 2.62 eV above the valence-band top.", "At a charge of +1, it has 6 O at 2.19 Å, where In had 6 O at 2.19 Å. At a charge of −1, it has 6 O at 2.43 to 2.47 Å, where In had 6 O at 2.19 Å. At a charge of 0 the defect has the localised electron. 29% of its orbital is on one Pb, with 56% in all on six O nearby. The Pb's 6 bonds to O, of 2.19 Å, lengthen by between 0.11 and 0.14 Å.", "These energies put the crystal 22 meV per atom above its competing phases of other formulas, which is within the functional's error, so it is taken as level with them, which narrows the chemical potentials' range or fixes them.", "The following capture's numbers are only for information, and aren't settled, since the energy of one of its two charges isn't. At a charge of 0 the defect can capture a hole from the valence-band top, which frees 2.28 eV. The atoms then move, by 1.9 amu^½ Å in mass-weighted distance, and give 0.97 eV to phonons, so the emission peaks at 1.31 eV. Of that relaxation, 0.31 eV is the correction for the cell's size, mostly for the ions' polarisation beyond it. The motion and its forces are only those within the cell. By the forces that set off that motion, the phonons' mean energy is 54 meV, and so the Huang–Rhys factor is 18. That makes the band 0.54 eV wide at half its height in the cold, and 0.61 eV at 300 K. The two states' parabolas cross 0.44 eV up, which is the classical barrier to capture without light. Any error in HSE06's gap passes into these energies.", "At a charge of 0 the electron is loosely trapped. In our tests such ones came out up to 1.1 eV deeper than in HSE06, so that charge's energy and levels aren't settled. That charge may be the lowest in mid-gap, so the energy there isn't settled.", "These numbers aren't settled, and are only for information. The charges that came out stable are +1, 0 and −1. With the Fermi level at the valence-band top, the formation energy came out at 0.85 eV at a charge of 0. A localised carrier's energy is from an orbital of the distorted cell without it, and moves with its band edge from r²SCAN to HSE06. Counted from the valence-band top, the runs put the level (+1/0) at 2.28 eV and the level (0/−1) at 2.95 eV. In mid-gap the formation energy came out at 0.08 eV.", "O₂ is taken as no richer than at 1000 K and 1 bar, and all else is at 0 K. With the Fermi level less than 1.43 eV above the valence-band top its energy is below zero, so it would form until it had pushed the Fermi level back.", "HSE06 often makes so wide a gap too narrow, by a few tenths of an eV or, in the widest, by over 2 eV, so levels may lie further from one edge or both than is given, and one just inside the true gap may be missed. The edges' error also passes into the formation energies of charged states, and of those with a shallow or localised carrier.", "The chemical potentials rest on energies at 0 K in r²SCAN, by our DFT code, of the elements, the host and any competing phases, each relaxed within its symmetry and searched for lower magnetic states in small cells. Those phases were picked from lists of known and predicted crystals by earlier calculations and learned potentials' estimates, so one may have been missed. Unmeasured cells that seem to be only the host with a little of the guest weren't counted."], "on HSE06": ["Our DFT code then relaxed the perfect cell and four of the defect's structures in HSE06, on the same lattice. The perfect cell's atoms moved by up to 0.01 Å, which gained 0.02 eV, and the defect's structures were given the same moves beforehand. The valence-band top and the gap of 3.06 eV are HSE06's by our DFT code for the crystal's own cell, whose atoms were relaxed likewise, but on a k-mesh and with its symmetry kept. That widened the gap by 0.03 eV.", "At each structure's end our DFT code searched for a lower electronic state, with the net spin free. The atoms were held in that search, so it can miss a state that is lower only once they have moved. For the states that count it found none more than 0.03 eV lower.", "With r²SCAN, VASP also relaxed the states that are stable or nearly so in a larger supercell, of 175 atoms whose images lie 12.8 Å apart, and corrected them likewise. That changed their energies by 0.00 eV at +1, −0.02 eV at 0 and −0.11 eV at −1. HSE06 wasn't run in that cell, and its energies at those charges are given the same changes. Any other charge takes the change of the nearest one that was repeated without a trapped carrier. Where its own electron is spread and not trapped, that state takes the change of the one without it.", "As the Fermi level rises through the gap, the defect's charge goes from +1 to −1. (+1/−1) lies 2.69 eV above the valence-band top and 0.36 eV below the conduction-band bottom. It takes more than one electron at once, but there the charge 0 lies 0.10 eV higher, so near that a negative U isn't shown.", "Counting from the valence-band top, the study from r²SCAN's energies, in HSE06's gap of 3.03 eV on r²SCAN's structure, has (+1/0) at 2.28 eV; (0/−1) unsettled at 2.95 eV. That study's energy at a charge of 0 isn't plain r²SCAN's, whose self-interaction tends to spread a carrier. The trapped electron's energy is taken from its orbital, as calculated in the same structure without that carrier. Not all of that study's levels are settled.", "At a charge of +1, it has 6 O at 2.17 Å, where In had 6 O at 2.18 Å. At a charge of −1, it has 6 O at 2.41 to 2.46 Å, where In had 6 O at 2.18 Å.", "The defect's own relaxation in HSE06 gained 0.02 eV at +1, 0.01 eV at 0 and 0.02 eV at −1. With self-interaction taken out, the study in r²SCAN traps an electron 0.75 eV from the conduction-band bottom, at a charge of 0. Methods can differ by half an eV or more on such a carrier, even on one structure.", "The following capture's numbers are only for information, and aren't settled, since one of its two states isn't counted as stable. At a charge of −1 the defect can capture a hole from the valence-band top, which frees 2.60 eV. The atoms then move, by 2.2 amu^½ Å in mass-weighted distance, and give 0.90 eV to phonons, so the emission peaks at 1.70 eV. Of that relaxation, 0.31 eV is the correction for the cell's size, mostly for the ions' polarisation beyond it. The motion and its forces are only those within the cell. By the forces that set off that motion, the phonons' mean energy is 52 meV, and so the Huang–Rhys factor is 17. That makes the band 0.51 eV wide at half its height in the cold, and 0.58 eV at 300 K. The two states' parabolas cross 0.81 eV up, which is the classical barrier to capture without light. Any error in HSE06's gap passes into these energies. This capture is at the level (0/−1), 2.60 eV above the valence-band top and 0.46 eV below the conduction-band bottom. That isn't among the levels above, since the state at a charge of 0 misses being stable by 0.10 eV where it comes nearest. In that state, with one unpaired electron and 61% of the atoms' spin on one Pb and three O, it has 6 O at 2.29 to 2.32 Å, where In had 6 O at 2.18 Å.", "HSE06 often makes so wide a gap too narrow, by a few tenths of an eV or, in the widest, by over 2 eV, so levels may lie further from one edge or both than is given, and one just inside the true gap may be missed."], "on DD-RSH-CAM": ["Our DFT code then relaxed the perfect cell and four of the defect's structures in DD-RSH-CAM, on the same lattice. The perfect cell's atoms moved by up to 0.02 Å, which gained 0.06 eV, and the defect's structures were given the same moves beforehand. The valence-band top and the gap of 4.49 eV are DD-RSH-CAM's by our DFT code for the crystal's own cell, whose atoms were relaxed likewise, but on a k-mesh and with its symmetry kept. That widened the gap by 0.06 eV. DD-RSH-CAM's share of exact exchange falls from 100% at short range to 24% at long range, which is the inverse of the crystal's electronic permittivity, and is half way between at 0.3 Å.", "At each structure's end our DFT code searched for a lower electronic state, with the net spin free. The atoms were held in that search, so it can miss a state that is lower only once they have moved. For the states that count it found none more than 0.03 eV lower.", "With r²SCAN, VASP also relaxed the states that are stable or nearly so in a larger supercell, of 175 atoms whose images lie 12.8 Å apart, and corrected them likewise. That changed their energies by 0.00 eV at +1, −0.02 eV at 0 and −0.11 eV at −1. DD-RSH-CAM wasn't run in that cell, and its energies at those charges are given the same changes. Any other charge takes the change of the nearest one that was repeated without a trapped carrier. Where its own electron is spread and not trapped, that state takes the change of the one without it.", "As the Fermi level rises through the gap, the defect's charge goes from +1 to −1. (+1/−1) lies 3.84 eV above the valence-band top and 0.64 eV below the conduction-band bottom. It takes more than one electron at once (negative U), and there the charge 0 lies 0.13 eV higher.", "Counting from the valence-band top, the study from r²SCAN's energies, in HSE06's gap of 3.0 eV, has (+1/0) at 2.28 eV; (0/−1) unsettled at 2.95 eV. That puts (+1/0) 0.75 eV below HSE06's conduction-band bottom. That study's energy at a charge of 0 isn't plain r²SCAN's, whose self-interaction tends to spread a carrier. The trapped electron's energy is taken from its orbital, as calculated in the same structure without that carrier. Not all of that study's levels are settled.", "At a charge of +1, it has 6 O at 2.16 Å, where In had 6 O at 2.18 Å. At a charge of −1, it has 6 O at 2.41 to 2.45 Å, where In had 6 O at 2.18 Å.", "The defect's own relaxation in DD-RSH-CAM gained 0.03 eV at +1, 0.01 eV at 0 and 0.02 eV at −1. With self-interaction taken out, the study in r²SCAN traps an electron 0.75 eV from the conduction-band bottom, at a charge of 0. Methods can differ by half an eV or more on such a carrier, even on one structure.", "The following capture's numbers are only for information, and aren't settled, since one of its two states isn't counted as stable. At a charge of −1 the defect can capture a hole from the valence-band top, which frees 3.71 eV. The atoms then move, by 2.1 amu^½ Å in mass-weighted distance, and give 0.95 eV to phonons, so the emission peaks at 2.76 eV. Of that relaxation, 0.31 eV is the correction for the cell's size, mostly for the ions' polarisation beyond it. The motion and its forces are only those within the cell. By the forces that set off that motion, the phonons' mean energy is 53 meV, and so the Huang–Rhys factor is 18. That makes the band 0.53 eV wide at half its height in the cold, and 0.60 eV at 300 K. The two states' parabolas cross 2.0 eV up, which is the classical barrier to capture without light. Any error in DD-RSH-CAM's gap passes into these energies. This capture is at the level (0/−1), 3.71 eV above the valence-band top and 0.77 eV below the conduction-band bottom. That isn't among the levels above, since the state at a charge of 0 misses being stable by 0.13 eV where it comes nearest. In that state, with one unpaired electron and 63% of the atoms' spin on one Pb and three O, it has 6 O at 2.28 to 2.31 Å, where In had 6 O at 2.18 Å.", "In our tests on oxides of Zn, Cd or main-group metals, DD-RSH-CAM's gap was usually wider than the measured one, in nine of them by 0.7 eV on average. So this gap may be too wide, and levels may lie nearer one edge or both than is given."]}, "run_times": ["HSE06 single point, with a search for lower states, in our DFT code (63 atoms): 171 s on 8 vCPUs (AMD EPYC).", "HSE06 relaxation, with a search for lower states, in our DFT code (63 atoms): 124 s on 8 vCPUs (AMD EPYC).", "HSE06 band edges of the host in our DFT code (7 atoms): 11 s on 16 vCPUs (AMD EPYC).", "HSE06 relaxation of the host's own cell in our DFT code (7 atoms): 36 s on 8 vCPUs (AMD EPYC).", "HSE06 band edges of the host in our DFT code (7 atoms): 19 s on 8 vCPUs (AMD EPYC).", "HSE06 relaxation, with a search for lower states, in our DFT code (63 atoms): 16 s on one H100.", "HSE06 relaxation, with a search for lower states, in our DFT code, 3 runs (63 atoms): 13 to 29 s each on one H200.", "DD-RSH-CAM single point, with a search for lower states, in our DFT code (63 atoms): 296 s on 8 vCPUs (AMD EPYC).", "DD-RSH-CAM relaxation, with a search for lower states, in our DFT code (63 atoms): 214 s on 8 vCPUs (AMD EPYC).", "DD-RSH-CAM band edges of the host in our DFT code (7 atoms): 19 s on 16 vCPUs (AMD EPYC).", "DD-RSH-CAM relaxation of the host's own cell in our DFT code (7 atoms): 60 s on 8 vCPUs (AMD EPYC).", "DD-RSH-CAM band edges of the host in our DFT code (7 atoms): 63 s on 8 vCPUs (Intel Xeon).", "DD-RSH-CAM relaxation, with a search for lower states, in our DFT code, 3 runs (63 atoms): 22 to 32 s each on one H200.", "DD-RSH-CAM relaxation, with a search for lower states, in our DFT code (63 atoms): 38 s on one H100.", "HSE06 single point, with a search for lower states, in our DFT code (63 atoms): 19 s on one H200.", "DD-RSH-CAM single point, with a search for lower states, in our DFT code (63 atoms): 23 s on one H200.", "HSE06 single point of a reference in our DFT code, 2 runs (1 atoms): 18 to 26 s each on 8 vCPUs (AMD EPYC).", "r²SCAN single point, with a search for lower states, in our DFT code, 4 runs (63 atoms): 30 to 42 s each on 8 vCPUs (AMD EPYC).", "r²SCAN single point of a reference in our DFT code, 2 runs (1 atoms): 4 s each on 8 vCPUs (AMD EPYC)."]}